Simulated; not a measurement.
{"title": "The residual resistivity of Ta (bcc) with Hf on sites of Ta, 12.0 for each 100 of all its sites", "composition, at.%": {"Ta": 88.0, "Hf": 12.0}, "the perfect crystal": "Ta (bcc), Im-3m (229)", "series": ["The residual resistivity of Ta (bcc) with Hf on sites of Ta", "The residual resistivity of Ta (bcc) with defects, about 12 for each 100 of all the crystal's sites", "The residual resistivity of metals with Hf on sites of the host, about 12 for each 100 of all the crystal's sites"], "method": "The Kubo–Greenwood formula, summed by our own script on the levels and velocities of plane-wave PAW DFT in VASP 6.6.1, in r²SCAN, PBEsol and LDA, all on structures that PBEsol relaxed at 400 eV on 2×2×2 k-points. Each method has one self-consistent run on each cell, on 8 other inequivalent k-points, at 400 eV, with a Gaussian smearing of 0.1 eV and the PBE PAW datasets Hf_pv and Ta. The runs have no spin, and no moments were tried. A periodic cell conducts perfectly by itself, so each one's conductivity, as a mean over directions, was summed with an added scattering rate η of 0.1 to 0.5 eV (a Lorentzian's half width), and fitted to 1/(ρ + aη) + cη. The result is the cells' mean ρ, and the extrapolation is our own. The atoms are at rest, so it leaves out phonons, as well as grain boundaries, surfaces, spin–orbit coupling and localisation beyond the cell.", "structures found by": "Three supercells of different shapes each had 200 Ta sites. In each, 24 random Ta atoms were replaced by Hf. Each cell was shaken and relaxed on the learned potential PET-MAD, and PBEsol then relaxed its atoms and its cell. The disorder is frozen in, and wasn't annealed. We didn't calculate whether the crystal would hold so much, or would hold it in this form, so a real film may instead have other defects, clusters or a second phase.", "our tests": "We compared about 680 of our results with about 3 defects for each 100 sites, in PBEsol, with the dilute limit by another method and program, which they needn't match exactly. In hosts with ample carriers, about 530 defects with no spin gave a median of 0.99 times that limit, with four fifths between 0.78 and 1.22 times, and all between 0.3 and 2.5. Another 70 weak scatterers, whose limit is under 5 µΩ·cm, gave 0.8 to 2.3 times, and 34 that were run with spin 0.2 to 1.9. In semimetals and other hosts with few carriers, 46 gave 0.1 to 3.3 times. That leaves out the cases that we call unresolved and ten whose guests lay in another place, and no larger amount was compared. The functionals share these errors, so their spread is no bound on them.", "lab check": "This method narrowly passed its lab check on crystals. r²SCAN (or PBEsol, for three with moments) was off by a factor of 1.32 on average, where our limit for passing is 1.35, against the measured residual resistivities of 21 crystals with 2 to 26% of vacancies or solutes. It gave 0.6 to 1.3 times the measured value, but 3.5 times for one nitride whose perfect crystal is unstable. It put in the right order all ten pairs that differ only in amount, and whose measured values differ by over 20%. None had interstitials or exchanged atoms, and none was of NiAl, TiN, Ru, Mo, Rh or Ir.", "results": {"r²SCAN": {"the residual resistivity, in µΩ·cm": 11.5, "the same from each cell alone, µΩ·cm": [11.6, 12.3, 10.7], "the same from η of 0.2 to 0.6 eV, µΩ·cm": 12.5, "the same for the perfect crystal, which should give zero, µΩ·cm": 0.0, "states at the Fermi level, per eV and atom": 1.3, "the perfect crystal's states there": 1.2}, "PBEsol": {"the residual resistivity, in µΩ·cm": 11.1, "the same from each cell alone, µΩ·cm": [11.3, 12.0, 10], "the same from η of 0.2 to 0.6 eV, µΩ·cm": 11.8, "the same for the perfect crystal, which should give zero, µΩ·cm": 0.0, "states at the Fermi level, per eV and atom": 1.3, "the perfect crystal's states there": 1.3}, "LDA": {"the residual resistivity, in µΩ·cm": 10.4, "the same from each cell alone, µΩ·cm": [10.8, 11.1, 9.5], "the same from η of 0.2 to 0.6 eV, µΩ·cm": 11.1, "the same for the perfect crystal, which should give zero, µΩ·cm": 0.0, "states at the Fermi level, per eV and atom": 1.4, "the perfect crystal's states there": 1.3}}, "the methods' range, as % of their mean": 10, "the resistivity over the number of defects for each 100 of all the sites, µΩ·cm": {"r²SCAN": 0.96, "PBEsol": 0.92, "LDA": 0.87}, "each element's rough share of the states at the Fermi level within the atoms' spheres, in r²SCAN, %": {"Ta": 90, "Hf": 10}, "the relaxed cells, in PBEsol": {"density, g/cm³": 16.7, "the perfect crystal's density, g/cm³": 17.1, "swelling over the perfect crystal with as many sites, % by volume (unsure by 0.5 points or more)": 2.3, "the largest principal strain of any cell against the perfect crystal, at equal volumes, % (unsure by up to 2 points)": 0.4, "rms move of the atoms from their sites, Å": 0.06, "shortest and typical distance from an atom of the first element to the nearest of the second, Å": {"Hf–Hf": [2.91, 3.1], "Hf–Ta": [2.78, 2.87], "Ta–Ta": [2.7, 2.8]}}, "the first cell": {"vectors, Å": [[-3.309, -6.609, -13.188], [3.297, -13.214, 6.595], [-14.821, -1.656, 4.931]], "atoms, Å": [["Hf", -1.72, -14.89, -8.26], ["Hf", -13.17, -13.2, -6.64], ["Hf", -13.17, -19.84, 0.02], ["Hf", -9.85, -16.52, -3.3], ["Hf", -14.8, -14.87, -1.65], ["Hf", -9.86, -9.89, -6.59], ["Hf", -1.7, -8.27, -8.25], ["Hf", -0.01, -13.24, -3.3], ["Hf", -6.59, -16.52, 3.29], ["Hf", 0.0, -13.23, -0.03], ["Hf", -14.84, -8.18, -1.67], ["Hf", -13.17, -9.95, 0.0], ["Hf", -3.29, -6.61, -3.29], ["Hf", -3.28, -13.23, 3.28], ["Hf", -13.23, -9.91, 3.22], ["Hf", -11.5, -11.56, 4.97], ["Hf", -3.3, -6.61, -0.03], ["Hf", -6.59, -13.19, 6.59], ["Hf", -9.88, -6.6, 3.31], ["Hf", -6.6, -6.6, 3.29], ["Hf", -1.68, -1.67, -1.67], ["Hf", -9.91, -13.24, 9.93], ["Hf", -6.55, -9.92, 6.62], ["Hf", -1.65, -8.26, 4.94], ["Ta", -9.9, -19.82, -3.3], ["Ta", -8.12, -18.24, -4.89], ["Ta", -6.63, -16.56, -6.56], ["Ta", -6.57, -19.84, -3.28], ["Ta", -4.98, -18.19, -4.92], ["Ta", -3.32, -16.6, -6.53], ["Ta", -1.67, -18.18, -4.93], ["Ta", -14.83, -14.86, -4.96], ["Ta", -14.89, -18.12, -1.6], ["Ta", -13.16, -16.56, -3.32], ["Ta", -11.57, -14.84, -4.91], ["Ta", -9.89, -13.21, -6.62], ["Ta", -8.17, -11.57, -8.25], ["Ta", -6.59, -9.9, -9.89], ["Ta", -4.98, -8.26, -11.55], ["Ta", -11.48, -18.15, -1.62], ["Ta", -8.17, -14.79, -4.94], ["Ta", -6.61, -13.18, -6.57], ["Ta", -4.97, -11.58, -8.24], ["Ta", -3.35, -9.93, -9.93], ["Ta", -8.2, -18.23, -1.62], ["Ta", -6.6, -16.52, -3.29], ["Ta", -4.97, -14.86, -4.95], ["Ta", -3.33, -13.15, -6.53], ["Ta", -1.71, -11.53, -8.27], ["Ta", -4.95, -18.19, -1.65], ["Ta", -3.34, -16.55, -3.29], ["Ta", -1.76, -14.93, -4.95], ["Ta", -0.05, -16.47, -3.26], ["Ta", -16.49, -9.89, -6.57], ["Ta", -14.76, -8.33, -8.25], ["Ta", -14.84, -11.56, -4.95], ["Ta", -13.16, -9.93, -6.58], ["Ta", -11.57, -8.25, -8.28], ["Ta", -13.16, -13.19, -3.34], ["Ta", -11.51, -11.57, -4.89], ["Ta", -8.21, -8.22, -8.28], ["Ta", -6.6, -6.61, -9.89], ["Ta", -13.11, -16.62, -0.01], ["Ta", -11.57, -14.86, -1.64], ["Ta", -9.86, -13.24, -3.29], ["Ta", -8.21, -11.59, -4.92], ["Ta", -6.61, -9.9, -6.6], ["Ta", -4.95, -8.25, -8.23], ["Ta", -3.4, -6.62, -9.9], ["Ta", -11.47, -18.16, 1.66], ["Ta", -9.87, -16.51, -0.01], ["Ta", -8.2, -14.84, -1.62], ["Ta", -6.59, -13.21, -3.28], ["Ta", -4.97, -11.56, -4.94], ["Ta", -3.37, -9.94, -6.57], ["Ta", -8.25, -18.21, 1.6], ["Ta", -6.6, -16.53, 0.0], ["Ta", -4.96, -14.87, -1.65], ["Ta", -3.32, -13.22, -3.3], ["Ta", -1.74, -11.51, -4.94], ["Ta", -3.33, -16.53, -0.02], ["Ta", -1.75, -14.93, -1.65], ["Ta", 0.0, -16.5, -0.02], ["Ta", -14.74, -8.27, -4.93], ["Ta", -13.18, -6.62, -6.6], ["Ta", -14.83, -11.66, -1.68], ["Ta", -13.14, -9.94, -3.31], ["Ta", -11.55, -8.23, -4.91], ["Ta", -9.87, -6.64, -6.59], ["Ta", -13.11, -13.14, 0.01], ["Ta", -11.48, -11.59, -1.71], ["Ta", -9.86, -9.9, -3.31], ["Ta", -8.21, -8.22, -4.91], ["Ta", -6.6, -6.61, -6.61], ["Ta", -4.97, -4.95, -8.23], ["Ta", -13.1, -16.58, 3.28], ["Ta", -11.53, -14.88, 1.63], ["Ta", -9.87, -13.23, -0.02], ["Ta", -8.23, -11.57, -1.66], ["Ta", -6.6, -9.91, -3.31], ["Ta", -4.99, -8.27, -4.97], ["Ta", -3.34, -6.58, -6.56], ["Ta", -9.86, -16.52, 3.28], ["Ta", -8.24, -14.84, 1.6], ["Ta", -6.6, -13.21, -0.02], ["Ta", -4.96, -11.56, -1.65], ["Ta", -3.34, -9.88, -3.3], ["Ta", -1.66, -8.33, -4.98], ["Ta", -4.95, -14.86, 1.57], ["Ta", -3.3, -13.22, -0.01], ["Ta", -1.74, -11.52, -1.65], ["Ta", -0.08, -10.02, -3.31], ["Ta", -1.65, -14.94, 1.62], ["Ta", 1.66, -14.9, 1.68], ["Ta", -16.53, -6.58, -3.36], ["Ta", -13.13, -6.57, -3.33], ["Ta", -11.5, -8.22, -1.68], ["Ta", -9.87, -6.59, -3.31], ["Ta", -8.21, -4.99, -4.98], ["Ta", -13.13, -13.19, 3.22], ["Ta", -11.43, -11.63, 1.64], ["Ta", -9.89, -9.92, -0.03], ["Ta", -8.25, -8.26, -1.65], ["Ta", -6.59, -6.61, -3.29], ["Ta", -4.99, -4.93, -4.97], ["Ta", -11.53, -14.87, 4.93], ["Ta", -9.85, -13.27, 3.25], ["Ta", -8.22, -11.57, 1.63], ["Ta", -6.6, -9.92, -0.03], ["Ta", -5.03, -8.32, -1.66], ["Ta", -1.68, -4.86, -4.95], ["Ta", -9.89, -16.52, 6.57], ["Ta", -8.29, -14.86, 4.93], ["Ta", -6.58, -13.23, 3.29], ["Ta", -4.99, -11.55, 1.61], ["Ta", -3.31, -9.89, -0.02], ["Ta", -1.55, -8.32, -1.67], ["Ta", -4.9, -14.9, 4.98], ["Ta", -1.66, -11.5, 1.62], ["Ta", -0.01, -9.96, 0.02], ["Ta", -1.61, -14.91, 4.97], ["Ta", -0.05, -13.19, 3.26], ["Ta", 1.65, -11.59, 1.69], ["Ta", -14.81, -4.97, -1.67], ["Ta", -14.91, -8.17, 1.6], ["Ta", -13.14, -6.58, 0.01], ["Ta", -11.54, -4.98, -1.64], ["Ta", -11.48, -8.21, 1.58], ["Ta", -9.87, -6.6, -0.01], ["Ta", -8.21, -4.98, -1.61], ["Ta", -6.62, -3.29, -3.31], ["Ta", -9.87, -9.86, 3.24], ["Ta", -8.24, -8.32, 1.57], ["Ta", -6.58, -6.62, 0.01], ["Ta", -5.03, -4.9, -1.65], ["Ta", -3.34, -3.34, -3.33], ["Ta", -11.53, -14.89, 8.18], ["Ta", -9.85, -13.27, 6.62], ["Ta", -8.3, -11.55, 4.87], ["Ta", -6.58, -9.92, 3.29], ["Ta", -4.95, -8.34, 1.63], ["Ta", -1.59, -4.86, -1.66], ["Ta", -8.23, -14.94, 8.25], ["Ta", -4.9, -11.53, 4.9], ["Ta", -3.32, -9.96, 3.27], ["Ta", -1.63, -8.29, 1.68], ["Ta", -0.03, -6.56, 0.02], ["Ta", -3.28, -13.22, 6.57], ["Ta", -1.62, -11.53, 4.97], ["Ta", 0.01, -9.99, 3.23], ["Ta", -0.03, -13.19, 6.63], ["Ta", 1.65, -11.58, 4.95], ["Ta", -14.78, -4.97, 1.61], ["Ta", -13.16, -6.62, 3.28], ["Ta", -11.55, -4.92, 1.62], ["Ta", -9.89, -3.29, -0.04], ["Ta", -13.23, -9.89, 6.62], ["Ta", -11.57, -8.32, 4.97], ["Ta", -8.24, -4.87, 1.59], ["Ta", -6.59, -3.29, 0.0], ["Ta", -11.51, -11.57, 8.15], ["Ta", -9.84, -9.86, 6.61], ["Ta", -8.23, -8.37, 4.93], ["Ta", -4.95, -4.89, 1.64], ["Ta", -3.31, -3.35, 0.03], ["Ta", -8.33, -11.56, 8.26], ["Ta", -4.86, -8.26, 4.93], ["Ta", -3.33, -6.58, 3.24], ["Ta", -1.64, -4.93, 1.66], ["Ta", 0.04, -3.31, 0.03], ["Ta", 0.0, -6.52, 3.24], ["Ta", -13.2, -3.29, 3.29], ["Ta", -13.15, -6.61, 6.58], ["Ta", -11.6, -4.87, 4.94], ["Ta", -9.88, -3.31, 3.28], ["Ta", -8.21, -1.67, 1.66], ["Ta", -8.23, -4.84, 4.93], ["Ta", -6.57, -3.3, 3.31], ["Ta", -4.94, -1.66, 1.65], ["Ta", -3.37, -6.66, -13.12]]}, "run_times": ["relaxations with the learned potential PET-MAD, and not DFT, 4 runs (200 atoms): 18 to 104 s each on 4 vCPUs (AMD EPYC, Intel Xeon).", "PBEsol relaxation, in VASP, 8 runs (200 atoms): 259 to 4,200 s each on 32 vCPUs (AMD EPYC).", "r²SCAN single point with optical matrix elements, in VASP, 6 runs (200 atoms): 3,517 to 7,432 s each on 32 vCPUs (AMD EPYC, Intel Xeon).", "PBEsol single point with optical matrix elements, in VASP, 6 runs (200 atoms): 925 to 2,917 s each on 32 vCPUs (AMD EPYC, Intel Xeon).", "LDA single point with optical matrix elements, in VASP, 6 runs (200 atoms): 1,363 to 3,336 s each on 32 vCPUs (AMD EPYC, Intel Xeon)."]}